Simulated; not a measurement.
{"formula": "Sr3Y2UP6", "space_group": "C2/m", "property": "electric field gradients and quadrupole couplings", "method": {"name": "r²SCAN+rVV10", "program": "dft", "known_error": "In our tests on 74 crystals, 83 quadrupole couplings of various elements lay typically 10% from the measured ones, and within 25% four times in five, though small ones can be far off."}, "notes": ["The gradients are for atoms at rest. Vzz is the tensor's principal value of largest size. A coupling is the size of eQVzz/h, for the isotope's tabulated quadrupole moment Q (Stone, IAEA, INDC(NDS)-0833, 2021). A site's number counts its element's sites in the structure's order. The gradients are calculated with harder PAW data than usual, which can change the gradients at elements other than U by about a tenth.", "Spin–orbit coupling is left out, which can move the gradients at and beside U. In our tests it moved some heavy elements' by next to nothing, and Bi's in Bi₂Se₃ by over half.", "The remaining notes are on the crystal's structure and ground state.", "With spin–orbit coupling a gap in r²SCAN+rVV10 is usually too narrow, so it needn't be nearer the real one than the gap without."], "caution": "Some of these results are doubtful; see the notes after them.", "values": {"sites": {"Sr1": {"Vzz_1e21_V_per_m2": -3.98, "asymmetry": 0.82, "isotope": "87Sr", "quadrupole_coupling_size_MHz": 29.4, "highest_NQR_line_MHz": 4.62}, "Sr2": {"Vzz_1e21_V_per_m2": -2.91, "asymmetry": 0.08, "isotope": "87Sr", "quadrupole_coupling_size_MHz": 21.5, "highest_NQR_line_MHz": 3.58}, "Y": {"Vzz_1e21_V_per_m2": 1.43, "asymmetry": 0.04}, "U": {"Vzz_1e21_V_per_m2": 4.19, "asymmetry": 0.3, "Vzz_axis": "at 57° to its shortest bond (to P)"}, "P1": {"Vzz_1e21_V_per_m2": -0.54, "asymmetry": 0.62}, "P2": {"Vzz_1e21_V_per_m2": -0.54, "asymmetry": 0.45}}}, "structure": {"cell": {"a": 7.105, "b": 12.302, "c": 7.322, "beta": 108.87}, "sites": [["Sr", "2a", 0, 0, 0], ["Sr", "4g", 0, 0.3297, 0], ["Y", "4h", 0, 0.1661, 0.5], ["U", "2d", 0, 0.5, 0.5], ["P", "4i", 0.257, 0, 0.7158], ["P", "8j", 0.2301, 0.3417, 0.7162]], "relaxed_in": "r²SCAN+rVV10", "starting_structure": "a calculated one from the Alexandria database"}, "ground_state": {"method": "r²SCAN+rVV10", "program": "dft", "energy_above_hull_meV_per_atom": 26, "magnetic_order": "none"}, "notes_on_the_results": {"notes": ["Where the asymmetry is near 1, Vzz's sign and axis say little.", "The remaining notes are on the crystal's structure and ground state.", "At its size, the gap in r²SCAN+rVV10 is typically 20 to 40% too narrow, by our tests, and can be under half the real one."]}, "run_times": {"this_property": ["r²SCAN+rVV10 single point with electric field gradients (12 atoms, 135 k-points, 800 eV cutoff): 49 s on 16 vCPUs (Intel Xeon)."]}}